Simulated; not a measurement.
{"formula": "C2H2O4Pb", "space_group": "P2_12_12_1", "property": "effective masses", "method": {"name": "r²SCAN+rVV10 without spin–orbit coupling or phonons, as the bare bands' conductivity masses, averaged over each edge's carriers at 300 K", "program": "The DFT code and BoltzTraP2 26.3.1"}, "notes": ["A carrier's mass is the harmonic mean over directions.", "The distance to the next band is the least at one k-point, among the states within 0.1 eV of the edge.", "Spin–orbit coupling on its heavy atoms can change the masses markedly.", "Coordinates of k are in the reciprocal axes of the conventional cell.", "The remaining notes are on the crystal's structure and ground state.", "The gap in r²SCAN+rVV10 is typically 20 to 30% too narrow, by our tests.", "With spin–orbit coupling a gap in r²SCAN+rVV10 is usually too narrow, so it needn't be nearer the real one than the gap without."], "caution": "Some of these results are doubtful; see the notes after them.", "structure": {"cell": {"a": 6.413, "b": 7.418, "c": 8.629}, "sites": [["Pb", "4a", 0.07, 0.2355, 0.3336], ["H", "4a", -0.0238, 0.0161, 0.7852], ["H", "4a", 0.2479, 0.8092, 0.4866], ["C", "4a", 0.0687, 0.1009, 0.7065], ["C", "4a", 0.2528, 0.6603, 0.4879], ["O", "4a", 0.019, 0.7325, 0.8578], ["O", "4a", 0.1494, 0.579, 0.3864], ["O", "4a", 0.1397, 0.4137, 0.0924], ["O", "4a", 0.243, 0.944, 0.1859]], "relaxed_in": "r²SCAN+rVV10", "starting_structure": "a measured one from the Crystallography Open Database"}, "values": {"electron_mass_mₑ": 7.7, "electron_masses_by_direction_mₑ": {"along c": 5.1, "along a": 9.0, "along b": 12}, "electron_density_of_states_mass_mₑ": 12, "effective_density_of_conduction_states_at_300_K_per_cm3": 1.1e+21, "conduction_bottom_at": "near k = (0, 0, 0.25)", "distance_to_the_next_conduction_band_eV": 0.0, "hole_mass_mₑ": 1.5, "hole_masses_by_direction_mₑ": {"along b": 0.85, "along a": 1.5, "along c": 5.1}, "hole_density_of_states_mass_mₑ": 1.8, "effective_density_of_valence_states_at_300_K_per_cm3": 6.1e+19, "valence_top_at": "Γ", "distance_to_the_next_valence_band_eV": 0.02}, "ground_state": {"method": "r²SCAN+rVV10", "program": "dft", "energy_above_hull_meV_per_atom": 133, "magnetic_order": "none"}, "notes_on_the_results": {"on_the_method": {"known_error": "We have no test on bands as narrow as its electrons', whose masses depend strongly on the functional, and whose real carriers often hop as small polarons."}}, "run_times": {"this_property": ["r²SCAN+rVV10 single point with band energies, 5 runs (36 atoms, 24 k-points): from 14 s (bands at 36 k-points) to 60 s (bands at 320 k-points) on 16 vCPUs (AMD EPYC), summing to 3.5 min.", "r²SCAN+rVV10 single point with band energies (36 atoms, 24 k-points, bands at 1 k-point): 19 s on 4 vCPUs (AMD EPYC).", "BoltzTraP2, band interpolation and Boltzmann transport (36 atoms, 6 bands, 363 irreducible k-points): 4 s on 4 vCPUs (Intel Xeon).", "Together these used 57 vCPU-minutes."]}}